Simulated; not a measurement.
{"formula": "Ce3Os4Ge13", "space_group": "P4_2mc", "property": "a calculation that gave no result", "of": {"calculation": "a calculation under pressure"}, "method": {"name": "a calculation under pressure, for the crystal as relaxed in r²SCAN", "program": "The DFT code for the ground state"}, "notes": ["The remaining notes are on the crystal's structure and ground state.", "r²SCAN leaves the 4f electron of trivalent Ce at the Fermi level, which can make an insulator a metal. A partly filled 4f shell has several states in r²SCAN, and a calculation can end in one that is up to 0.1 eV per atom above the lowest.", "r²SCAN can give a metal moments that are too large, or that the real one lacks, and can choose the wrong order."], "caution": "The crystal's structure or ground state is in some doubt; see the notes after the results.", "structure": {"cell": {"a": 9.055, "c": 9.109}, "sites": [["Ce", "2a", 0, 0, 0], ["Ce", "4e", 0.2498, 0.5, 0.2439], ["Os", "8f", 0.2493, 0.2514, 0.4951], ["Ge", "2c", 0, 0.5, 0.7645], ["Ge", "4d", 0.3382, 0, 0.9149], ["Ge", "4d", 0.3575, 0, 0.5326], ["Ge", "4e", 0.252, 0.5, 0.6162], ["Ge", "4e", 0.3273, 0.5, 0.901], ["Ge", "8f", 0.146, 0.2017, 0.7449]], "relaxed_in": "r²SCAN", "starting_structure": "a calculated one from the Materials Project"}, "ground_state": {"method": "r²SCAN", "program": "dft", "energy_above_hull_meV_per_atom": 51, "magnetic_order": "antiferromagnetic", "kind_of_order_is_decided_in_this_method": false}, "notes_on_the_results": {"notes": ["A strained cell's calculation didn't finish.", "The remaining notes are on the crystal's structure and ground state.", "The crystal's relaxation moved far from the starting structure.", "The crystal's relaxation began in space group Pm-3n with 40 atoms in the primitive cell, and didn't keep that symmetry.", "The magnetic order is undecided, since the lowest states are too close to rank with confidence."]}, "run_times": {"this_calculation": ["r²SCAN relaxation in a fixed cell (40 atoms, 128 k-points, spin-polarised, 8 steps): 1.8 h on 16 vCPUs (Intel Xeon).", "r²SCAN relaxation in a fixed cell, unfinished (40 atoms, 128 k-points, spin-polarised): 10 h on 16 vCPUs (Intel Xeon).", "Together these used 188 vCPU-hours."]}}